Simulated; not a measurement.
{"formula": "Hf2FeCo2IrAl2", "space_group": "P-4m2", "property": "Mössbauer parameters", "of": {"nucleus": "193Ir"}, "method": {"name": "r²SCAN", "program": "dft", "known_error": "These runs use the DFT code's usual PAW data, as the ground state did."}, "notes": ["The hyperfine field rests on the calculated magnetic order, leaves out its orbital and dipolar parts, which can be as large, and isn't given as a value. It has hardly been tested at this nucleus, and may be several times off.", "Spin–orbit coupling is left out, which can move the gradients at and beside Hf and Ir. In our tests it moved some heavy elements' by next to nothing, and Bi's in Bi₂Se₃ by over half.", "The gradients are those of the magnetic state, whose order, uneven filling of the orbitals or slight distortion can give a site a gradient or an asymmetry that the structure's symmetry forbids.", "The remaining notes are on the crystal's structure and ground state.", "r²SCAN puts the magnetic metals Cr, Fe and Co too low in energy beside many of their compounds, so one that has been made can seem unstable, most of all where that element is among its competing phases.", "r²SCAN can give a metal moments that are too large, or that the real one lacks, and can choose the wrong order."], "caution": "The crystal's structure or ground state is in some doubt; see the notes after the results.", "values": {"sites": {"Ir": {"isomer_shift_mm_per_s": 1.14, "quadrupole_splitting_mm_per_s": 0.77, "Vzz_1e21_V_per_m2": 4.66, "asymmetry": 0.64, "Vzz_axis": "along c", "contact_hyperfine_field_T": null}}}, "structure": {"cell": {"a": 4.299, "c": 6.139}, "sites": [["Hf", "2g", 0, 0.5, 0.2404], ["Fe", "1a", 0, 0, 0], ["Co", "1b", 0.5, 0.5, 0], ["Co", "1d", 0, 0, 0.5], ["Ir", "1c", 0.5, 0.5, 0.5], ["Al", "2g", 0, 0.5, 0.7554]], "relaxed_in": "r²SCAN", "starting_structure": "a calculated one from the Open Quantum Materials Database"}, "ground_state": {"method": "r²SCAN", "program": "dft", "energy_above_hull_meV_per_atom": 51, "magnetic_order": "antiferromagnetic", "kind_of_order_is_decided_in_this_method": false}, "notes_on_the_results": {"notes": ["The parameters are for atoms at rest. Velocities are for the γ ray of 73 keV. The splitting has the sign of eQVzz, for the ground level's tabulated quadrupole moment Q of +751 mb (Stone, IAEA, INDC(NDS)-0833, 2021).", "At Ir, a coarser mesh of k-points changes the quadrupole splitting by 0.13 mm/s.", "At Ir the calculation gives a contact hyperfine field of size 30.3 T.", "By Löwdin's projections in the DFT code, Ir's d orbitals hold 8.07 electrons, and dxy + dx²−y² − (dxz + dyz)/2 − dz² is +0.02, with z along the axis of Vzz. These counts move charge from anions to cations, so they compare only between sites with like neighbours, and to about 0.03 electron. A positive imbalance makes Vzz more positive, but uneven p orbitals, which aren't counted, often outweigh it.", "The isomer shift is against Ir metal, from the density at the nucleus by a straight line that is fitted to the measured shifts of 7 sites. So few sites make the known error itself unsure, and five of them are complex ions, which we calculated in salts of our own choice.", "The remaining notes are on the crystal's structure and ground state.", "The magnetic order is undecided, since the lowest states are too close to rank with confidence.", "In its magnetic order, a distortion strains the crystal by up to 0.7%, which is averaged out in the structure that is given."]}, "run_times": {"this_property": ["r²SCAN single point with electric field gradients (16 atoms, 896 k-points, spin-polarised): 3.3 min on 16 vCPUs (Intel Xeon).", "r²SCAN single point with electric field gradients on a coarser k-mesh as a check (16 atoms, 392 k-points, spin-polarised): 91 s on 16 vCPUs (Intel Xeon).", "r²SCAN single point (16 atoms, 384 k-points, spin-polarised): 2.9 min on 16 vCPUs (AMD EPYC).", "Together these used 2.1 vCPU-hours."]}}